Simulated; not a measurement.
{"formula": "Y3SbAs2", "space_group": "Immm", "property": "orbital make-up of the electronic states", "method": {"name": "r²SCAN+rVV10, with Löwdin's projections of the states", "program": "our DFT code", "known_error": "In our tests on 61 crystals, our DFT code and VASP agreed within 0.05 eV on a centre and 1 point on a share nine times in ten, but another choice of orbitals often changes a share by 10 to 60% of itself, and typically moves a centre by 0.1 eV, or by 0.3 for an early metal's d and 0.7 for a metal's p."}, "notes": ["Our DFT code projects the states on free atoms' orbitals, made orthogonal by Löwdin's method, and our own script averages over energy, so counts and shares are approximate.", "A shell's centre is the mean energy of the middle 80% of its filled states, over all its element's atoms, and its marks are the means around their 10% and 90% points. Its count includes its share of the bonds, so a formally empty shell has one too.", "Energies are from the Fermi level, and states are counted down to −17 eV. A shell may have gaps between its marks, so its centre is a mean and needn't be a level. Weight in a distant band can pull a mark far out, and the centre too.", "Densities of states are of both spins, and are converged to about 5%, except beside narrow peaks and in dips. Those at the Fermi level are averaged over about 0.1 eV, so beside a steep edge they take in its tail.", "The rest of the states lies in shells that aren't named, such as most elements' outer s, or in no orbital, as between the atoms. Most metals' empty p shells aren't projected on, so their neighbours' counts and shares take in part of that weight.", "The d shell of Y is wide enough to take in part of the neighbours' states, so its weight in the filled states and at the Fermi level can be too high.", "These states are calculated without spin–orbit coupling, which would split Sb 5p."], "structure": {"cell": {"a": 4.175, "b": 5.956, "c": 12.614}, "sites": [["Y", "2a", 0, 0, 0], ["Y", "4i", 0, 0, 0.3229], ["Sb", "2d", 0.5, 0, 0.5], ["As", "4j", 0.5, 0, 0.1646]], "relaxed_in": "r²SCAN+rVV10", "starting_structure": "a calculated one from the Alexandria database"}, "values": {"filled_shells": {"Y 4d": {"electrons_per_atom": 1.9, "centre_eV": null, "lower_mark_eV": null, "upper_mark_eV": -1.2}, "Sb 5s": {"electrons_per_atom": 1.5, "centre_eV": -9.1, "lower_mark_eV": -9.3, "upper_mark_eV": -8.1}, "Sb 5p": {"electrons_per_atom": 3.9, "centre_eV": -2.15, "lower_mark_eV": -3.7, "upper_mark_eV": -0.9}, "As 4s": {"electrons_per_atom": 1.5, "centre_eV": -10.44, "lower_mark_eV": -10.8, "upper_mark_eV": -9.9}, "As 4p": {"electrons_per_atom": 4.0, "centre_eV": -2.37, "lower_mark_eV": -3.6, "upper_mark_eV": -1.3}}, "states_at_the_fermi_level_per_eV_per_atom": 0.097, "mean_states_per_eV_per_atom_in_ranges_from_the_fermi_level": {"−1.5 to 0 eV": 0.35, "−0.3 to 0 eV": 0.091, "0 to 0.3 eV": 0.098, "0 to 1.5 eV": 0.21}, "shares_at_the_fermi_level_percent": {"Y 4d": 55, "As 4p": 24, "Sb 5p": 19, "the rest": 2}, "states_at_the_fermi_level_per_eV_per_atom_of_its_element": {"Y 4d": 0.11, "Sb 5s": 0.0, "Sb 5p": 0.11, "As 4s": 0.0, "As 4p": 0.068}}, "ground_state": {"method": "r²SCAN+rVV10", "program": "our DFT code", "energy_above_hull_meV_per_atom": 31, "magnetic_order": "none"}, "notes_on_the_results": {"notes": ["Part of Y 4d lies far down, among the s bands, which pull its lower mark down to −8.5 eV, and can pull its centre too, which comes out at −2.70 eV, so neither is given as a value.", "Within 1.5 eV of the Fermi level the density of states, per eV and atom and averaged over about 0.1 eV, is highest (0.92) at the lower end of that range. Within 1.5 eV of the Fermi level it is lowest (0.091) at −0.20 eV."]}, "run_times": {"this_property": ["Our DFT code, r²SCAN+rVV10 single point with density of states (6 atoms, 9×9×9 k-mesh, 17×17×17 k-mesh for the density of states): 17 s on 16 vCPUs (AMD EPYC)."]}}